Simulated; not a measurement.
{"formula": "CsCdInTe3", "space_group": "C2/c", "property": "relaxed structure and ground state", "method": {"name": "optB88-vdW", "program": "VASP 6.6.1", "in_general": "The crystal is relaxed with density functional theory in VASP, a plane-wave PAW code, using optB88-vdW, a nonlocal van der Waals functional, with spin. DFT starts from a learned potential's guess (PET-MAD or PET-OMat) where that lies near the starting structure, and from the starting structure too where the guess goes far. A few collinear magnetic orders are tried wherever a moment survives, and the relaxation keeps the starting symmetry unless such an order lowers it. All this is at 0 K, for perfectly ordered crystals, without zero-point energy, spin–orbit coupling or a Hubbard U. VASP gives the energies, forces and stresses, and our own optimiser moves the atoms and the cell, with the stress corrected for the finite cutoff.", "caveats": ["Spin–orbit coupling, which is left out, may narrow this gap. In our tests on 257 tellurides, pooled over methods from PBE and r²SCAN to hybrids and G₀W₀, it took 0.2 eV off the gap in the median, and up to 0.6."]}, "values": {"volume_Å3_per_atom": 41.01, "density_g_per_cm3": 5.01, "formation_energy_eV_per_atom": -0.658, "band_gap_eV": 1.15, "least_direct_gap_eV": 1.15, "magnetic_order": "none"}, "structure": {"cell": {"a": 12.682, "b": 12.684, "c": 24.682, "beta": 97.4}, "sites": [["Cs", "8f", 0.0812, 0.3127, 0.0766], ["Cs", "8f", 0.1687, 0.063, 0.4237], ["Cd", "4e", 0, 0.4389, 0.25], ["Cd", "4e", 0, 0.9363, 0.25], ["Cd", "8f", 0.2488, 0.3123, 0.7501], ["In", "8f", 0.0321, 0.3125, 0.8786], ["In", "8f", 0.2177, 0.0623, 0.6213], ["Te", "8f", 0.0746, 0.1876, 0.5498], ["Te", "8f", 0.0951, 0.0745, 0.1782], ["Te", "8f", 0.1192, 0.4492, 0.6791], ["Te", "8f", 0.1312, 0.3008, 0.3217], ["Te", "8f", 0.1546, 0.1755, 0.8211], ["Te", "8f", 0.1748, 0.4372, 0.9502]], "relaxed_in": "optB88-vdW", "starting_structure": "a measured one from the Crystallography Open Database", "before_relaxation": {"space_group": "C2/c", "cell": {"a": 12.523, "b": 12.517, "c": 24.441, "beta": 97.38}, "sites": [["Cs", "8f", 0.0813, 0.3122, 0.0762], ["Cs", "8f", 0.1681, 0.0627, 0.4238], ["Cd", "4e", 0, 0.4395, 0.25], ["Cd", "4e", 0, 0.9357, 0.25], ["Cd", "8f", 0.2478, 0.3127, 0.75], ["In", "8f", 0.0321, 0.3124, 0.8782], ["In", "8f", 0.218, 0.0625, 0.6221], ["Te", "8f", 0.0756, 0.1875, 0.552], ["Te", "8f", 0.0979, 0.0718, 0.1795], ["Te", "8f", 0.1172, 0.4477, 0.6793], ["Te", "8f", 0.1331, 0.3033, 0.3205], ["Te", "8f", 0.1525, 0.1774, 0.8206], ["Te", "8f", 0.1746, 0.4374, 0.9479]]}}, "measured": ["Measured at an unlisted temperature: a = 12.523 Å, b = 12.517 Å, c = 24.441 Å and β = 97.38° (Li et al., Chemistry of Materials, 2013; COD 4001777). The relaxed volume is 3.6% larger. In the measured cell, the relaxed fractional coordinates put every atom within 0.06 Å of its measured place."], "notes_on_the_results": {"notes": ["Relaxed CsCdInTe₃: space group C2/c, 48 atoms in the primitive cell, 41.01 Å³ per atom, 5.01 g/cm³", "Neighbours: Cs1 and Cs2 have 8 Te (6 at 3.82 to 3.93 and 2 at 4.53 to 4.54 Å) and 2 Cs at 4.48 to 4.49 Å. Cd1, Cd2 and Cd3 have 4 Te at 2.84 to 2.87 Å [CdTe₄ tetrahedron, angles 104 to 120°]. In1 and In2 have 4 Te at 2.82 to 2.85 Å [InTe₄ tetrahedron, angles 104 to 121°]. Te1 and Te6 have 2 In at 2.84 to 2.85 Å (104° apart) and 4 Cs (2 at 3.82 and 2 at 4.53 to 4.54 Å). Te2, Te3, Te4 and Te5 have 1 In at 2.82 to 2.83 Å, 2 Cd at 2.84 to 2.87 Å and 2 Cs at 3.92 to 3.93 Å.", "Formation energy: −0.658 eV per atom, from bcc Cs (space group Im-3m), hcp Cd (space group P6_3/mmc), tetragonal In (space group I4/mmm) and trigonal Te (space group P3_121).", "Magnetism: no moments survive from a start with parallel spins.", "Band gap (optB88-vdW): 1.15 eV, direct, at Γ. Spin–orbit coupling, which is left out, may narrow this gap. In our tests on 257 tellurides, pooled over methods from PBE and r²SCAN to hybrids and G₀W₀, it took 0.2 eV off the gap in the median, and up to 0.6."]}, "run_times": {"this_calculation": ["The learned potential PET-MAD, first guess at the structure, which DFT may not use (48 atoms): 14 s on 4 vCPUs (AMD EPYC).", "VASP, optB88-vdW single point (48 atoms, 4 k-points, spin-polarised, light settings): 26 min on 32 vCPUs (AMD EPYC).", "The learned potential PET-OMat, finite-difference Hessian to precondition DFT's relaxation, 2 runs (48 atoms): 15 to 18 s each on 4 vCPUs (AMD EPYC).", "VASP, optB88-vdW relaxation, 2 runs (48 atoms): 37 min (4 k-points, 4 steps) and 53 min (15 k-points, 3 steps) on 32 vCPUs (Intel Xeon).", "VASP, optB88-vdW single point with band energies (48 atoms, 9 k-points, bands at 54 k-points): 2.0 h on 32 vCPUs (Intel Xeon).", "Together these used 124 vCPU-hours."]}}